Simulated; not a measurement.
{"film": "amorphous InGaZnO₄ (cooled at 270 K/ps)", "defect": "one added H", "series": "Added H atoms in amorphous InGaZnO₄ (cooled at 270 K/ps), from site to site", "method": "Plane-wave PAW DFT in our DFT code, at the one k-point (¼, ¼, ¼) and at the film's own fixed lattice. r²SCAN found the structures, with the middle of a smooth cutoff at 330 eV in the searches and then at 540 eV. HSE06, DD-PBE0 and HISS are single points at those structures, at 510 eV. DD-PBE0 has 1/ε∞ = 0.279 of exact exchange, by the film's calculated ε∞, and HISS is a double range-separated hybrid. An even number of electrons was relaxed without spin, and then tested for a lower magnetic state in r²SCAN, but in the hybrids only at saddles with a narrow gap. \"HSE06, relaxed\" is no single point, but has each structure converged again in HSE06. At each charge DFT relaxed starting structures about the site, and for a full shell that stayed there a learned potential proposed more. The lowest form at the site was taken, which needn't be the lowest in the cell. Where hops were searched, it then settled, step by step, into any lower minimum that it reaches with its electrons kept, either over less than 0.2 eV or, if that minimum is no hop away, by a way no higher than its lowest hop. Values are for the settled form unless they say otherwise. H was searched throughout one sphere, of radius 3.5 Å about an O, so its forms lie at different places. At +1 it's a hydroxyl. At −1 it was searched as H⁻ on metal, and separately as a hydroxyl beside two electrons that metals trap within 4.2 Å of the H, and a level takes the lower of those in each method unless it says otherwise. That second search mostly began by drawing two metals together as the O between them made way. It had no learned potential, hops or settling, so how fast its form arises is unknown, and charge 0 wasn't started from it. A hop moves an O or H by over 1.5 Å to another site, or changes what an H is bonded to. It keeps any trapped electrons at every minimum and saddle on its way, and in r²SCAN has a barrier back of at least 0.15 eV. Its barrier is r²SCAN's highest saddle over the start, with no zero-point energy or correction for images. Where it has several, those within 0.1 eV of that one were tested too, and some lower ones, as where its prefactor is large. Its rate adds the waiting time over any of them that lengthens the wait by a quarter or more in some method. An untested one may still be the slowest. A rate is along that one way, and counts no time in any minimum but the start. A hop's end may fall further. A single hop may be undone, so these aren't the activation energies of diffusion. Climbing-image nudged elastic bands (NEBs) ran towards the likeliest neighbouring minima. A saddle was sought at each hump, and any that converged was relaxed down both sides, until saddles, or NEBs with no hump, joined the two ends, or a few rounds had run. The lowest hops found are given, with each sort of end in turn. Rates are from harmonic transition-state theory with quantum modes and no thermal expansion, times Skodje and Truhlar's tunnelling factor for a parabolic barrier. A prefactor is one saddle's rate divided by exp(−barrier/kT), so it includes the zero-point energy, which the barrier leaves out. Every method's rate has r²SCAN's prefactor, in which any other mode within 15 cm⁻¹ of zero counts as 15. The modes are the whole cell's, at the lower cutoff. Structures and charges are r²SCAN's. In, Ga and Zn count as bonded to O within 2.65, 2.35 and 2.5 Å, and to H within 2.45, 2.2 and 2.25. A bond to O is broken or made if it passes that by 0.15 Å on both sides. Coordinates are in Å from the O, the vacant site, the H or the middle of two H.", "film's_making": "The film is modelled by 8 cubic, periodic and stoichiometric cells of 168 atoms, with no surface and no hydrogen of their own. A learned potential cooled each from a melt, at 270 K/ps from 1,900 to 700 K, at no pressure. r²SCAN relaxed the cells to zero pressure, though a cube keeps a shear stress of about 1 GPa, and aged them: it put a vacancy (neutral, and +2) or a proton at each O, or a hydride beside each metal atom, relaxed, undid that and relaxed again, and kept any form that was over 0.04 eV lower with no O–O or metal–metal bond. A wider search can still find lower ones. A sputtered or ALD film isn't made so, and its structure may differ.", "known_errors": "At 34 sites r²SCAN's search was repeated with twice the effort and another seed. Of their 50 lowest barriers, 37 stayed within 0.05 eV. The rest moved by a median of 24%, and three several-fold, mostly as the defect began in another form. At the full cutoff and with opposite finite differences, 12 hops' r²SCAN prefactors moved by 0.08 of a decade (root mean square; 20%), but the harmonic approximation itself wasn't tested. Converged again in cells eight times as large, in r²SCAN at the lower cutoff, 61 barriers moved by 0.10 eV (root mean square; 12% of their mean), and most where the defect rearranges the film widely. Nine more had saddles whose filled level lay over r²SCAN's conduction edge or within 0.3 eV of it, and at least four of those ionised. Even with their electrons kept at the defect, the nine fell by 25% on average (17% in HSE06 at those structures), and two by over 75%. At the same structures, 31 r²SCAN barriers differed in VASP by 0.05 eV (root mean square; 6%). Against the RPA at the same structures, 36 barriers of defects with H were on average 12% lower in r²SCAN, and 7 to 8% in HSE06 and DD-PBE0, while HISS's scattered by 12%. For 24 of bare vacancies, the root mean square difference was 5% in HSE06 and DD-PBE0, 10% in r²SCAN and 14% in HISS. ", "lab_check": "We found no measurement of single hops in a film, or of H⁻'s, so only H⁺'s long-range diffusion was tested. For H⁺ in crystalline In₂O₃, HSE06's diffusivity at 450 °C was 6 times the measured one, within our bar of 30 times, but its activation energy was 44% (0.21 eV) too high, which misses our bar of 25%. In amorphous InGaZnO₄, HSE06's diffusivity (a geometric mean of eight cells) was off from four measured ones by a factor of 12 (from the logarithms' root mean square), within the bar of 30, being about 12 times too low at 100 °C and 19 times too high at 400. Its activation energy was 54% (0.44 eV) over the slope through those four, which misses the bar of 25%, and the other methods' were 46 to 68% over. The search was widened after the first comparison, in which HSE06 had a factor of 14 and 61%. The four are from one study, by way of a later paper's figure, of films rich in H whose ratio we took to be 1:1:1, and don't lie on one line: deuterium's slope up to 200 °C is 0.89 eV, and H's from 300 °C is 1.29. In crystalline ZnO, where we set no bar as measured slopes disagree, HSE06's diffusivity at 300 °C was about 85 times two measured ones, which traps may lower. Models of films' anneals and transistors' drift that were built on like calculations have missed their tests against measurements.", "cell": {"atoms": "In24 Ga24 Zn24 O96", "side_Å": 12.87, "film's_density_g/cm³": 5.75}, "site": "cell 4, site 136, an O that was chosen at random, apart from its cell's others, but its defect then led to a lower form of the cell, in which it needn't be a typical one", "charges": [{"charge": "+1", "start": {"hydrogen_is": "a hydroxyl", "hydrogen": [{"nearest_O_Å": 0.967, "next_O_Å": 2.49, "between_those_O_Å": 3.39, "nearest_O's_metals": "Ga at 1.85 Å (4 O), In at 2.21 Å (5 O)", "Bader_charge_e": 0.6}]}, "search": "17 relaxations at neighbouring places, 39 NEBs and 43 saddles", "hops": [{"hop": "the proton moves to another O", "saddles_on_the_way": 1, "H_moves_Å": [2.1], "film's_change": {"furthest_move": "O by 1.20 Å", "move_over_0.5_Å": "1 O, 1 In and 1 Zn", "bonds_broken": "1 In–O and 1 Zn–O", "bonds_made": "1 In–O"}, "saddle": {"its_unstable_mode_moves_most": "H", "hydrogen": [{"nearest_O_Å": 1.23, "next_O_Å": 1.26, "between_those_O_Å": 2.46, "nearest_O's_metals": "Ga at 1.82 Å (4 O), In at 2.16 Å (5 O)", "Bader_charge_e": 0.62}], "atoms_within_3.5_Å_of_the_moving_H_xyz": "H 0.00 0.00 0.00; O -0.83 0.70 -0.58; O 1.11 -0.48 0.36; Ga 0.54 1.76 -1.18; O -1.12 -2.19 0.83; O 1.62 2.16 0.30; Zn 1.34 -2.40 0.04; In 2.07 0.65 1.81; O 1.55 0.73 -2.40; Zn 2.79 -0.04 -1.03; In -1.42 -2.54 -1.23; Zn 1.10 -1.20 -2.90; In -2.71 1.65 -1.07; O -0.70 -1.63 -2.91; O 2.42 -1.86 -1.56", "imaginary_wavenumber_cm⁻¹": 1187}, "end": {"hydrogen_is": "a hydroxyl", "hydrogen": [{"nearest_O_Å": 1.001, "next_O_Å": 1.63, "between_those_O_Å": 2.55, "nearest_O's_metals": "Zn at 1.96 Å (4 O), In at 2.07 Å (5 O)", "Bader_charge_e": 0.63}]}, "end_over_the_start_eV": {"r²SCAN": 0.35, "HSE06": 0.37, "DD-PBE0": 0.39, "HISS": 0.42, "HSE06, relaxed": 0.36}, "barrier's_range_across_methods": {"eV": 0.14, "percent_of_their_mean": 18}, "zero-point_change_eV": -0.12, "rates": {"100 °C": {"prefactor_THz": 450.0, "log10_of_the_rate_per_second": {"r²SCAN": 4.3, "HSE06": 4.0, "DD-PBE0": 3.5, "HISS": 2.4, "HSE06, relaxed": 3.9}, "range_in_decades": 1.9, "H's_rate_over_D's": 6.7}, "250 °C": {"prefactor_THz": 91.0, "log10_of_the_rate_per_second": {"r²SCAN": 6.6, "HSE06": 6.3, "DD-PBE0": 6.0, "HISS": 5.2, "HSE06, relaxed": 6.3}, "range_in_decades": 1.4, "H's_rate_over_D's": 3.6}, "400 °C": {"prefactor_THz": 42.0, "log10_of_the_rate_per_second": {"r²SCAN": 7.9, "HSE06": 7.7, "DD-PBE0": 7.5, "HISS": 6.8, "HSE06, relaxed": 7.7}, "range_in_decades": 1.1, "H's_rate_over_D's": 2.7}}}, {"hop": "the proton moves to another O", "saddles_on_the_way": 2, "H_moves_Å": [2.18], "film's_change": {"furthest_move": "Zn by 0.84 Å", "move_over_0.5_Å": "1 Zn and 3 O", "bonds_broken": "1 Ga–O and 1 Zn–O", "bonds_made": "2 In–O and 1 Zn–O"}, "saddle": {"its_unstable_mode_moves_most": "H", "hydrogen": [{"nearest_O_Å": 1.208, "next_O_Å": 1.23, "between_those_O_Å": 2.41, "nearest_O's_metals": "Ga at 1.84 Å (4 O), In at 2.12 Å (5 O)", "Bader_charge_e": 0.61}], "atoms_within_3.5_Å_of_the_moving_H_xyz": "H 0.00 0.00 0.00; O 0.77 0.92 0.13; O -0.89 -0.75 -0.38; In -0.96 2.15 0.12; In 0.17 -0.02 -2.42; In 0.90 -2.35 0.07; O -1.68 1.00 1.64; Ga -2.37 -0.59 0.88; O 1.48 -1.44 -1.67; O -0.80 1.83 -2.05; Ga 2.39 1.78 0.21; O 1.26 -1.87 2.15; Zn -0.31 -1.43 3.10", "imaginary_wavenumber_cm⁻¹": 899}, "end": {"hydrogen_is": "a hydroxyl", "hydrogen": [{"nearest_O_Å": 0.984, "next_O_Å": 1.88, "between_those_O_Å": 2.69, "nearest_O's_metals": "Ga at 1.97 Å (5 O), In at 2.43 Å (6 O), In at 2.50 Å (6 O)", "Bader_charge_e": 0.58}]}, "end_over_the_start_eV": {"r²SCAN": 0.64, "HSE06": 0.64, "DD-PBE0": 0.64, "HISS": 0.62, "HSE06, relaxed": 0.64}, "barrier_eV": {"r²SCAN": 0.84, "HSE06": 0.82, "DD-PBE0": 0.82, "HISS": 0.8, "HSE06, relaxed": 0.83}, "barrier's_range_across_methods": {"eV": 0.05, "percent_of_their_mean": 6}, "zero-point_change_eV": -0.09, "rates": {"100 °C": {"prefactor_THz": 66.0, "log10_of_the_rate_per_second": {"r²SCAN": 2.4, "HSE06": 2.7, "DD-PBE0": 2.7, "HISS": 3.1, "HSE06, relaxed": 2.6}, "range_in_decades": 0.6, "H's_rate_over_D's": 4.5}, "250 °C": {"prefactor_THz": 22.0, "log10_of_the_rate_per_second": {"r²SCAN": 5.2, "HSE06": 5.4, "DD-PBE0": 5.4, "HISS": 5.7, "HSE06, relaxed": 5.4}, "range_in_decades": 0.4, "H's_rate_over_D's": 3.0}, "400 °C": {"prefactor_THz": 12.0, "log10_of_the_rate_per_second": {"r²SCAN": 6.8, "HSE06": 6.9, "DD-PBE0": 6.9, "HISS": 7.1, "HSE06, relaxed": 6.9}, "range_in_decades": 0.3, "H's_rate_over_D's": 2.4}}}, {"hop": "the proton moves to another O", "saddles_on_the_way": 2, "H_moves_Å": [1.41], "film's_change": {"furthest_move": "O by 2.01 Å", "move_over_0.5_Å": "6 O and 2 Zn", "bonds_broken": "3 Ga–O and 2 Zn–O", "bonds_made": "2 In–O and 2 Zn–O"}, "saddle": {"its_unstable_mode_moves_most": "H", "hydrogen": [{"nearest_O_Å": 1.095, "next_O_Å": 1.39, "between_those_O_Å": 2.44, "nearest_O's_metals": "Ga at 1.84 Å (4 O), In at 2.14 Å (5 O)", "Bader_charge_e": 0.62}], "atoms_within_3.5_Å_of_the_moving_H_xyz": "H 0.00 0.00 0.00; O -0.55 0.91 -0.25; O 1.03 -0.93 -0.03; Ga 0.99 1.92 -0.27; Zn 1.47 -0.88 -1.95; In -0.42 -2.54 -0.37; O 2.25 0.96 -1.38; O -0.27 -1.64 -2.28; O -0.31 -2.16 1.91; Zn 1.77 -2.00 1.45; O 1.71 2.10 1.39; In -2.38 2.03 -0.29; Zn 3.16 0.31 0.20; In -1.61 -0.20 -2.76; O -3.16 0.88 1.17", "imaginary_wavenumber_cm⁻¹": 320}, "end": {"hydrogen_is": "a hydroxyl", "hydrogen": [{"nearest_O_Å": 0.985, "next_O_Å": 1.78, "between_those_O_Å": 2.68, "nearest_O's_metals": "Zn at 1.98 Å (5 O), Zn at 2.03 Å (4 O), In at 2.30 Å (6 O), Zn at 2.44 Å (4 O)", "Bader_charge_e": 0.6}]}, "end_over_the_start_eV": {"r²SCAN": 0.59, "HSE06": 0.6, "DD-PBE0": 0.6, "HISS": 0.59, "HSE06, relaxed": 0.6}, "barrier_eV": {"r²SCAN": 0.94, "HSE06": 0.94, "DD-PBE0": 0.95, "HISS": 0.95, "HSE06, relaxed": 0.95}, "barrier's_range_across_methods": {"eV": 0.02, "percent_of_their_mean": 2}, "zero-point_change_eV": -0.1, "rates": {"100 °C": {"prefactor_THz": 260.0, "log10_of_the_rate_per_second": {"r²SCAN": 1.8, "HSE06": 1.8, "DD-PBE0": 1.6, "HISS": 1.6, "HSE06, relaxed": 1.7}, "range_in_decades": 0.2, "H's_rate_over_D's": 2.6}, "250 °C": {"prefactor_THz": 120.0, "log10_of_the_rate_per_second": {"r²SCAN": 5.1, "HSE06": 5.0, "DD-PBE0": 4.9, "HISS": 4.9, "HSE06, relaxed": 5.0}, "range_in_decades": 0.2, "H's_rate_over_D's": 2.0}, "400 °C": {"prefactor_THz": 76.0, "log10_of_the_rate_per_second": {"r²SCAN": 6.9, "HSE06": 6.9, "DD-PBE0": 6.8, "HISS": 6.8, "HSE06, relaxed": 6.8}, "range_in_decades": 0.1, "H's_rate_over_D's": 1.8}}}, {"hop": "the proton moves to another O", "saddles_on_the_way": 3, "H_moves_Å": [2.82], "film's_change": {"furthest_move": "Zn by 1.23 Å", "move_over_0.5_Å": "2 Zn, 1 In, 3 O and 1 Ga", "bonds_broken": "1 In–O, 3 Ga–O and 2 Zn–O", "bonds_made": "3 In–O and 4 Zn–O"}, "saddle": {"its_unstable_mode_moves_most": "H", "hydrogen": [{"nearest_O_Å": 0.989, "next_O_Å": 1.83, "between_those_O_Å": 2.61, "nearest_O's_metals": "Zn at 1.97 Å (5 O), In at 2.13 Å (5 O), In at 2.19 Å (6 O)", "Bader_charge_e": 0.6}], "atoms_within_3.5_Å_of_the_moving_H_xyz": "H 0.00 0.00 0.00; O -0.16 -0.89 -0.41; O -0.72 0.86 1.45; O 1.97 0.83 0.32; Zn 1.74 -1.32 -0.15; In -1.79 0.06 -1.42; O 0.12 1.31 -1.97; In -0.99 -1.58 1.50; Ga 0.81 1.85 1.44; O -2.86 -0.73 0.43; O 0.87 -2.72 1.32; O -2.42 1.97 -0.88; In 2.28 1.69 -1.60; Zn -0.73 2.96 -1.26; O 0.38 3.29 0.32; In -2.43 2.13 1.27", "imaginary_wavenumber_cm⁻¹": 76}, "end": {"hydrogen_is": "a hydroxyl", "hydrogen": [{"nearest_O_Å": 1.004, "next_O_Å": 1.71, "between_those_O_Å": 2.69, "nearest_O's_metals": "Zn at 1.96 Å (5 O), In at 2.18 Å (5 O), In at 2.20 Å (6 O)", "Bader_charge_e": 0.62}]}, "end_over_the_start_eV": {"r²SCAN": 0.86, "HSE06": 0.92, "DD-PBE0": 0.92, "HISS": 0.93, "HSE06, relaxed": 0.93}, "barrier_eV": {"r²SCAN": 1.1, "HSE06": 1.14, "DD-PBE0": 1.15, "HISS": 1.17, "HSE06, relaxed": 1.15}, "barrier's_range_across_methods": {"eV": 0.07, "percent_of_their_mean": 6}, "zero-point_change_eV": 0.0, "rates": {"100 °C": {"prefactor_THz": 3.1, "log10_of_the_rate_per_second": {"r²SCAN": -2.4, "HSE06": -3.0, "DD-PBE0": -3.1, "HISS": -3.4, "HSE06, relaxed": -3.0}, "range_in_decades": 1.0, "H's_rate_over_D's": 1.0}, "250 °C": {"prefactor_THz": 3.1, "log10_of_the_rate_per_second": {"r²SCAN": 1.9, "HSE06": 1.5, "DD-PBE0": 1.4, "HISS": 1.2, "HSE06, relaxed": 1.4}, "range_in_decades": 0.7, "H's_rate_over_D's": 1.0}, "400 °C": {"prefactor_THz": 3.1, "log10_of_the_rate_per_second": {"r²SCAN": 4.2, "HSE06": 3.9, "DD-PBE0": 3.9, "HISS": 3.7, "HSE06, relaxed": 3.9}, "range_in_decades": 0.5, "H's_rate_over_D's": 1.1}}}]}, {"charge": "−1", "start": {"hydrogen_is": "H on metal", "hydrogen": [{"nearest_O_Å": 2.216, "its_metals": "Ga at 1.52 Å (3 O)", "Bader_charge_e": -0.33}]}, "search": "22 relaxations at neighbouring places, 15 NEBs and 20 saddles", "ionising": "It can give electrons to the conduction band, as it becomes a hydroxyl. In r²SCAN the lowest such way found has its top 1.04 eV over the start. That is only an upper bound, and has no rate, since the band lies well over its true edge at this k-point.", "hops": [{"hop": "from H on metal to a hydroxyl", "saddles_on_the_way": 1, "H_moves_Å": [0.67], "film's_change": {"furthest_move": "O by 0.64 Å", "move_over_0.5_Å": "1 O, 2 In and 1 Zn", "bonds_broken": "2 In–O, 3 Ga–O and 1 Zn–O", "bonds_made": "2 Zn–O"}, "saddle": {"its_unstable_mode_moves_most": "H", "hydrogen": [{"nearest_O_Å": 1.418, "next_O_Å": 2.61, "between_those_O_Å": 2.82, "nearest_O's_metals": "Zn at 1.87 Å (4 O), In at 2.07 Å (6 O), Zn at 2.11 Å (6 O)", "its_metals": "Ga at 1.65 Å (3 O)", "Bader_charge_e": 0.02}], "atoms_within_3.5_Å_of_the_moving_H_xyz": "H 0.00 0.00 0.00; O 0.65 -1.13 -0.56; Ga -0.41 1.55 0.38; Zn -0.87 -2.21 -0.79; O 0.59 -1.19 2.25; In -1.48 -0.82 2.05; Zn 2.15 -1.29 0.91; O 1.07 2.75 -0.03; O 2.79 0.70 0.76; In 1.59 -0.95 -2.39; O 1.60 1.21 -2.33; O -1.35 2.61 -0.92; O -2.98 -0.04 0.78; O -1.49 -2.60 1.02; O -2.17 -1.23 -2.02; Ga 2.60 1.71 -0.83; O -1.16 2.40 1.88", "imaginary_wavenumber_cm⁻¹": 716}, "end": {"hydrogen_is": "a hydroxyl", "hydrogen": [{"nearest_O_Å": 0.99, "next_O_Å": 2.71, "between_those_O_Å": 2.89, "nearest_O's_metals": "Zn at 1.92 Å (4 O), In at 2.10 Å (6 O), Zn at 2.37 Å (6 O)", "Bader_charge_e": 0.5}], "trapped_electrons": {"of_the_highest_filled_level": "Ga with 3 O has 21% (and gains 0.81 e), In with 4 O has 8% (and gains 0.29 e)", "closest_of_those_metals": "Ga–In at 2.66 Å, against 3.08 in the perfect film"}}, "end_over_the_start_eV": {"r²SCAN": -0.2, "HSE06": -0.3, "DD-PBE0": -0.28, "HISS": -0.21, "HSE06, relaxed": -0.3}, "barrier's_range_across_methods": {"eV": 0.18, "percent_of_their_mean": 48}, "zero-point_change_eV": -0.08, "rates": {"100 °C": {"prefactor_THz": 120.0, "log10_of_the_rate_per_second": {"r²SCAN": 9.9, "HSE06": 9.5, "DD-PBE0": 9.1, "HISS": 7.6, "HSE06, relaxed": 9.5}, "range_in_decades": 2.4, "H's_rate_over_D's": 2.3}, "250 °C": {"prefactor_THz": 61.0, "log10_of_the_rate_per_second": {"r²SCAN": 10.8, "HSE06": 10.5, "DD-PBE0": 10.2, "HISS": 9.1, "HSE06, relaxed": 10.5}, "range_in_decades": 1.7, "H's_rate_over_D's": 1.8}, "400 °C": {"prefactor_THz": 43.0, "log10_of_the_rate_per_second": {"r²SCAN": 11.3, "HSE06": 11.1, "DD-PBE0": 10.8, "HISS": 10.0, "HSE06, relaxed": 11.1}, "range_in_decades": 1.3, "H's_rate_over_D's": 1.6}}}]}], "note_on_the_runs": "A run of rough relaxations has up to four, with the time of all and the steps of the longest.", "run_times": ["rough r²SCAN relaxations of a search, in our DFT code, 21 runs (169 atoms): 101 to 682 s each on 8 vCPUs (AMD EPYC).", "rough r²SCAN bands, with their saddles and descents, in our DFT code, 115 runs (169 atoms): 121 to 3,009 s each on 8 vCPUs (AMD EPYC, Intel Xeon).", "r²SCAN saddle search and single point, in our DFT code, 6 runs (169 atoms): 263 to 333 s each on 8 vCPUs (AMD EPYC, Intel Xeon).", "single points in HSE06, DD-PBE0, HISS, with the search for lower states, in our DFT code, 3 runs (169 atoms): 41 to 50 s each on one H100.", "HSE06 saddle search and single point, in our DFT code (169 atoms): 30 s on one H100.", "r²SCAN relaxation and single point, in our DFT code, 5 runs (169 atoms): 212 to 617 s each on 8 vCPUs (AMD EPYC, Intel Xeon).", "HSE06 relaxation and single point, in our DFT code (169 atoms): 25 s on one H100.", "the whole cell's rough r²SCAN force constants, by finite differences, in our DFT code, 6 runs (169 atoms): 164 to 250 s each on one H200.", "the whole cell's rough r²SCAN force constants, by finite differences, in our DFT code (169 atoms): 188 s on one H100.", "single points in HSE06, DD-PBE0, HISS, with the search for lower states, in our DFT code, 7 runs (169 atoms): 38 to 51 s each on one H200.", "HSE06 saddle search and single point, in our DFT code, 4 runs (169 atoms): 27 to 33 s each on one H200.", "HSE06 relaxation and single point, in our DFT code, 4 runs (169 atoms): 22 to 36 s each on one H200."]}